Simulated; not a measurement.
{"formula": "CeFeBr6", "space_group": "P-31m", "property": "Bader charges", "method": {"name": "r²SCAN+U+rVV10 (U = 2.5 eV on Fe), with Bader's analysis of the density", "program": "our DFT code", "known_error": "In our tests on over 100 crystals, our DFT code's and VASP's mean charges of an element differed by 0.01 e in the median, and by about 0.3 e at most, in perchlorates, where our DFT code's match a calculation with all the electrons."}, "notes": ["A Bader charge is not an oxidation state: in a salt it's usually smaller, and in an alloy it also counts how the atoms share the space.", "Our own script averages the atoms' charges, and gives any maximum of the density on a bond between two like atoms of a non-metal or metalloid to those atoms.", "The remaining notes are on the crystal's structure and ground state.", "r²SCAN leaves the 4f electron of trivalent Ce at the Fermi level, which can make an insulator a metal. A partly filled 4f shell has several states in r²SCAN, and a calculation can end in one that is up to 0.1 eV per atom above the lowest.", "In our tests on five chlorides and bromides, the gap in r²SCAN with a U was up to 1.5 eV too narrow.", "r²SCAN+U+rVV10 can choose the wrong magnetic order, or give one to a crystal that really has none."], "caution": "The crystal's structure or ground state is in some doubt; see the notes after the results.", "values": {"mean_charges_e": {"Ce": 2.01, "Fe": 1.22, "Br": -0.54}, "mean_basin_volumes_Å3": {"Ce": 18.6, "Fe": 11.5, "Br": 37.0}}, "structure": {"cell": {"a": 6.662, "c": 6.614}, "sites": [["Ce", "1a", 0, 0, 0], ["Fe", "1b", 0, 0, 0.5], ["Br", "6k", 0.322, 0, 0.2689]], "relaxed_in": "r²SCAN+U+rVV10 (U = 2.5 eV on Fe)", "starting_structure": "a calculated one from the Alexandria database"}, "ground_state": {"method": "r²SCAN+U+rVV10", "program": "our DFT code", "energy_above_hull_meV_per_atom": 43, "magnetic_order": "antiferromagnetic"}, "notes_on_the_results": {"notes": ["The remaining notes are on the crystal's structure and ground state.", "The crystal's relaxation began in space group C2/m with 8 atoms in the primitive cell, and ended within 0.03 Å of the higher symmetry of space group P-31m.", "Its Ce comes out tetravalent, with no moment, which is doubtful in a compound without N, O, F or Cl: in our tests Ce was trivalent in all 30 such compounds that had a gap and a measured structure, though most of their formulas ask for that. So the real crystal, if it exists, may have moments on Ce, and then a narrower gap or none, whatever the method's usual error."]}, "run_times": {"this_property": ["Our DFT code, r²SCAN+U+rVV10 single point with Bader charges (16 atoms, 96 k-points, spin-polarised): 70 s on 16 vCPUs (Intel Xeon)."]}}